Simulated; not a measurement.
{"formula": "CuIn2GeO6", "space_group": "P1", "property": "orbital make-up of the electronic states", "method": {"name": "r²SCAN+U (U = 3 eV on Cu), with Löwdin's projections of the states", "program": "our DFT code", "known_error": "In our tests on eleven compounds of Cr to Ni, VASP's U, which acts on other orbitals than our DFT code's, gave the d states 1 to 9 points more of the valence edge, in one made the lowest empty state another band's, and moved the d states' centre up by up to 0.4 eV and the anion's p down by up to 0.6 in the five where those were compared, while another choice of orbitals often changes a share by 10 to 60% of itself."}, "notes": ["Our DFT code projects the states on free atoms' orbitals, made orthogonal by Löwdin's method, and our own script averages over energy, so counts and shares are approximate.", "A shell's centre is the mean energy of the middle 80% of its filled states, over all its element's atoms, and its marks are the means around their 10% and 90% points. Its count includes its share of the bonds, so a formally empty shell has one too.", "What a shell has below the lowest energy that is counted, as in the 2s bands of N, O and F, is left out, so its count can be short.", "Energies are from the valence-band top, and states are counted down to −12 eV, or −17 for In 5s and Ge 4s. A shell may have gaps between its marks, so its centre is a mean and needn't be a level. Weight in a distant band can pull a mark far out, and the centre too.", "The U lowers the filled states of the shell that it acts on and raises the empty ones, so these figures depend on its size.", "The shares of the highest filled and the lowest empty state are means over any states that are degenerate with them. Those within 0.3 eV can differ, since a flatter band nearby can outweigh that state.", "The rest of the states lies in shells that aren't named, such as most elements' outer s, or in no orbital, as between the atoms. Most metals' empty p shells aren't projected on, so their neighbours' counts and shares take in part of that weight.", "These states are calculated without spin–orbit coupling, which would split In 5p.", "The remaining notes are on the crystal's structure and ground state.", "In our tests on ten oxides and oxychlorides of divalent Cu, the gap in r²SCAN with a U missed measured ones by 0.4 eV on average, and was from 1.0 too narrow to 0.4 too wide.", "r²SCAN+U can choose the wrong magnetic order, or give one to a crystal that really has none."], "caution": "The crystal's structure or ground state is in some doubt; see the notes after the results.", "values": {"filled_shells": {"Cu 3d": {"electrons_per_atom": 9.2, "centre_eV": -3.22, "lower_mark_eV": -5.3, "upper_mark_eV": -1.1}, "In 5s": {"electrons_per_atom": 0.6, "centre_eV": -5.01, "lower_mark_eV": -6.5, "upper_mark_eV": -2.7}, "In 5p": {"electrons_per_atom": 0.7, "centre_eV": -3.41, "lower_mark_eV": -5.4, "upper_mark_eV": -1.5}, "Ge 4s": {"electrons_per_atom": 0.6, "centre_eV": -7.57, "lower_mark_eV": -8.0, "upper_mark_eV": -5.2}, "Ge 4p": {"electrons_per_atom": 0.9, "centre_eV": -4.47, "lower_mark_eV": -5.8, "upper_mark_eV": -2.3}, "O 2p": {"electrons_per_atom": 5.0, "centre_eV": -2.58, "lower_mark_eV": -5.6, "upper_mark_eV": -0.6}}, "shares_within_0.3_eV_of_the_valence_band_top_percent": {"O 2p": 74, "Cu 3d": 22, "In 5p": 1, "the rest": 3}, "shares_within_0.3_eV_of_the_conduction_band_bottom_percent": {"Cu 3d": 67, "O 2p": 26, "Ge 4p": 1, "In 5p": 1, "Ge 4s": 1, "In 5s": 1, "the rest": 5}, "shares_of_the_highest_filled_state_percent": {"O 2p": 67, "Cu 3d": 29, "the rest": 4}, "shares_of_the_lowest_empty_state_percent": {"Cu 3d": 67, "O 2p": 25, "Ge 4s": 1, "In 5p": 1, "Ge 4p": 1, "the rest": 5}}, "structure": {"cell": {"a": 5.149, "b": 5.296, "c": 5.415, "alpha": 62.66, "beta": 89.82, "gamma": 61.66}, "sites": [["Cu", "1a", 0, 0, 0], ["In", "1a", 0.2155, 0.5556, 0.6475], ["In", "1a", 0.7306, 0.5435, 0.1621], ["Ge", "1a", 0.5088, 0.9765, 0.5246], ["O", "1a", 0.1525, 0.0699, 0.3098], ["O", "1a", 0.2992, 0.0693, 0.8022], ["O", "1a", 0.4226, 0.4089, 0.3389], ["O", "1a", 0.6125, 0.527, 0.7816], ["O", "1a", 0.7796, 0.8286, 0.3127], ["O", "1a", 0.8833, 0.8161, 0.8081]], "relaxed_in": "r²SCAN+U (U = 3 eV on Cu)", "starting_structure": "a calculated one from the Alexandria database"}, "ground_state": {"method": "r²SCAN+U", "program": "our DFT code", "energy_above_hull_meV_per_atom": 66, "magnetic_order": "antiferromagnetic"}, "notes_on_the_results": {"notes": ["The remaining notes are on the crystal's structure and ground state.", "The electrons with a U may settle in several states, and this is the lowest that a search found in this cell."]}, "run_times": {"this_property": ["Our DFT code, r²SCAN+U single point with density of states (20 atoms, 90 k-points, 1,092-point k-mesh for the density of states, spin-polarised): 4.9 min on 16 vCPUs (AMD EPYC)."]}}